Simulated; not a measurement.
{"formula": "NbN", "space_group": "P6_3/mmc", "property": "band gap", "method": {"name": "HSE06, without phonons or spin–orbit coupling", "program": "dft", "known_error": "In our tests HSE06 closed several narrow gaps, of up to 0.3 eV, and an optical one of 0.75 eV. A zero can also be false where the real crystal has a lower symmetry."}, "notes": ["The calculation keeps the crystal's symmetry, so it could miss a gap that needs orbitals or charges to order, or atoms to pair.", "The remaining notes are on the crystal's structure and ground state.", "A real form can lie above another if it is made at high pressure or temperature. DFT can also misrank two forms, as r²SCAN puts rutile above anatase, and hcp Co above bcc."], "values": {"band_gap_eV": 0.0}, "measured": ["Measured on NbN (phase not stated): band gap 0 eV (a metal, no gap)."], "structure": {"cell": {"a": 2.97, "c": 5.58}, "sites": [["Nb", "2c", "1/3", "2/3", 0.25], ["N", "2a", 0, 0, 0]], "relaxed_in": "r²SCAN", "starting_structure": "a measured one from the Crystallography Open Database"}, "ground_state": {"method": "r²SCAN", "program": "dft", "energy_above_hull_meV_per_atom": 27, "band_gap_eV": 0.0, "magnetic_order": "none"}, "notes_on_the_results": {"notes": ["The remaining notes are on the crystal's structure and ground state.", "The crystal lies 27 meV per atom above another structure of this formula, one built by analogy with a form of TaN, in space group P-62m."]}, "run_times": {"this_property": ["HSE06 single point with band energies (4 atoms, 405 k-points, bands at 5 k-points): 20 s on 16 vCPUs (AMD EPYC).", "HSE06 single point (4 atoms, 405 k-points): 14 s on 16 vCPUs (Intel Xeon).", "Together these used 9.1 vCPU-minutes."]}}